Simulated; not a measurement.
{"formula": "MgIrZn4", "space_group": "P6/mmm", "property": "Bader charges", "method": {"name": "r²SCAN, with Bader's analysis of the density", "program": "our DFT code", "known_error": "In our tests on over 100 crystals, our DFT code's and VASP's mean charges of an element differed by 0.01 e in the median, and by about 0.3 e at most, in perchlorates, where our DFT code's match a calculation with all the electrons."}, "notes": ["A Bader charge is not an oxidation state: in a salt it's usually smaller, and in an alloy it also counts how the atoms share the space.", "Our own script averages the atoms' charges, and gives any maximum of the density on a bond between two like atoms of a non-metal or metalloid to those atoms.", "Electrons between the atoms, as in an electride, count as an atom's unless the density has a maximum there.", "The values leave out spin–orbit coupling."], "structure": {"cell": {"a": 4.261, "c": 5.509}, "sites": [["Mg", "1a", 0, 0, 0], ["Ir", "1b", 0, 0, 0.5], ["Zn", "4h", "1/3", "2/3", 0.2706]], "relaxed_in": "r²SCAN", "starting_structure": "a calculated one from the Alexandria database"}, "values": {"mean_charges_e": {"Mg": 1.62, "Ir": -1.39, "Zn": -0.06}, "mean_basin_volumes_Å3": {"Mg": 5.6, "Ir": 22.3, "Zn": 14.7}}, "ground_state": {"method": "r²SCAN", "program": "our DFT code", "energy_above_hull_meV_per_atom": 66, "magnetic_order": "none"}, "run_times": {"this_property": ["Our DFT code, r²SCAN single point with Bader charges (6 atoms, 1,296 k-points): 15 s on 4 vCPUs (AMD EPYC)."]}}